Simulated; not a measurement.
{"formula": "Sr2AlVO5", "space_group": "Ima2", "property": "lattice thermal conductivity", "of": {"temperature_K": 600}, "method": {"name": "the phonons' Boltzmann equation with three-phonon, four-phonon and isotope scattering but none by spins, and wave-like tunnelling between branches, on forces from r²SCAN+U", "program": "The DFT code, phono3py 4.13 and FourPhonon 1.3, with our own scripts for the force constants", "known_error": "In our test of r²SCAN near 300 K on 7 crystals with such strongly damped phonons, it was typically a factor of 1.4 from the measured value, and mostly too low. None of those was a metal or a magnet, or held hydrogen."}, "notes": ["The crystal is taken as perfectly ordered, and any mixing of its elements on one kind of site, as in a solid solution, would usually lower the conductivity, and greatly if their masses differ widely.", "The conductivity is a mean over directions, for the perfect lattice as it is at 0 K, whether or not that survives to this temperature.", "The force constants were fitted to the forces in 78 randomly displaced supercells, with Born charges found by perturbation theory with PBEsol+U, on the crystal as relaxed in that, with a U of 2.4 eV on V.", "The forces are those of the antiferromagnetic state that was calculated, at 0 K. Heat that the spins carry is left out, and so is their scattering of phonons. That scattering would lower the lattice's part, above all where the spins are disordered. In our test at 300 K, MnF₂, MnO and MnTe, and NiO and Fe₂O₃ with a U, came out at 0.7 to 1.4 times their measured conductivities, but Cr₂O₃ at 3.4 times.", "The strongest bonds set the cubic forces' share, which says little of a loosely held atom.", "The carriers' medians are weighted by the heat that each mode carries, and that of the free path needn't be the product of the other two. These medians follow whichever modes still carry the heat, so more scattering can raise them.", "Branches are counted from the lowest at each wavevector.", "The phonons' mesh has 378 wavevectors, and a listed mode's share of the heat is that of all its equivalent wavevectors together. The modes nearest Γ also stand for the longer waves that the mesh misses, so their shares, and those of the lowest frequencies, depend on the mesh.", "Tunnelling between branches is in the conductivity, and is left out of the shares of the heat and of the medians.", "An element's sites are numbered in the order in which the structure lists them.", "The heat capacity and the diffusivity too are the vibrations' alone.", "Wavevectors q are in the reciprocal axes of the conventional cell. After ≡ comes the shortest equivalent one.", "The remaining notes are on the crystal's structure and ground state.", "In our tests on oxides, the gap in r²SCAN with a U missed measured ones by 0.5 eV on average, and was about as often too wide as too narrow.", "r²SCAN+U can choose the wrong magnetic order, or give one to a crystal that really has none."], "caution": "Some of these results are doubtful; see the notes after them.", "structure": {"cell": {"a": 14.97, "b": 5.721, "c": 5.501}, "sites": [["Sr", "8c", 0.1136, 0.0183, 0], ["Al", "4b", 0.25, 0.5737, 0.023], ["V", "4a", 0, 0, 0.4948], ["O", "4b", 0.25, 0.6802, 0.3263], ["O", "8c", 0.0098, 0.7481, 0.2478], ["O", "8c", 0.1461, 0.0606, 0.4833]], "relaxed_in": "r²SCAN+U (U = 1 eV on V)", "starting_structure": "a guess, made by putting other elements into another crystal's structure, and relaxing or resizing it with learned potentials"}, "values": {"conductivity_W_per_m_K": 2.6, "conductivity_by_axis_W_per_m_K": {"a": 2.0, "b": 2.6, "c": 3.1}, "isotopically_pure_conductivity_W_per_m_K": 2.6, "conductivity_in_100_nm_grains_W_per_m_K": 2.2, "conductivity_by_axis_within_one_100_nm_grain_W_per_m_K": {"a": 1.6, "b": 2.2, "c": 2.7}, "frequency_below_which_heat_is_carried_in_100_nm_grains_cm-1": {"50%": 73, "90%": 431}, "percent_of_heat_by_the_lowest_three_branches_in_100_nm_grains": 63, "lattice_thermal_diffusivity_mm2_per_s": 0.88, "isochoric_heat_capacity_MJ_per_m3_K": 2.94, "heat_carriers": {"median_free_path_nm": 16, "median_speed_km_per_s": 3.3, "median_lifetime_ps": 4.3, "percent_of_heat_capacity_that_carries_half_the_heat": 0.44}, "frequency_below_which_heat_is_carried_cm-1": {"50%": 65, "90%": 397}, "percent_of_heat_by_frequency_cm-1": {"0 to 100": 70, "100 to 200": 8, "200 to 300": 6, "300 to 400": 6, "400 to 500": 3, "500 to 600": 3, "over 600": 4}, "percent_of_heat_by_branch": {"1": 22, "2": 27, "3": 21, "4": 1, "5": 1, "6": 1, "7 to 54": 27}, "modes_that_carry_the_most_heat": [{"branch": 3, "at": "q = (0, 1/7, 0)", "equivalent_wavevectors": 2, "frequency_cm-1": 57, "speed_km_per_s": 6.4, "lifetime_ps": 11, "percent_of_heat": 4.5}, {"branch": 3, "at": "q = (0, 1/7, 1/9)", "equivalent_wavevectors": 4, "frequency_cm-1": 73, "speed_km_per_s": 6.2, "lifetime_ps": 5.9, "percent_of_heat": 3.6}, {"branch": 3, "at": "q = (0, 0, 1/9)", "equivalent_wavevectors": 2, "frequency_cm-1": 49, "speed_km_per_s": 7.0, "lifetime_ps": 8.6, "percent_of_heat": 3.2}, {"branch": 2, "at": "q = (0, 0, 1/9)", "equivalent_wavevectors": 2, "frequency_cm-1": 27, "speed_km_per_s": 3.9, "lifetime_ps": 26, "percent_of_heat": 3.0}, {"branch": 1, "at": "q = (1/3, 0, 0)", "equivalent_wavevectors": 2, "frequency_cm-1": 28, "speed_km_per_s": 3.6, "lifetime_ps": 23, "percent_of_heat": 2.7}, {"branch": 2, "at": "q = (1/3, 0, 1/9)", "equivalent_wavevectors": 4, "frequency_cm-1": 39, "speed_km_per_s": 3.8, "lifetime_ps": 12, "percent_of_heat": 2.4}, {"branch": 2, "at": "q = (1/3, 0, 0)", "equivalent_wavevectors": 2, "frequency_cm-1": 29, "speed_km_per_s": 3.8, "lifetime_ps": 19, "percent_of_heat": 2.4}, {"branch": 2, "at": "q = (1/3, 1/7, 1/9)", "equivalent_wavevectors": 8, "frequency_cm-1": 51, "speed_km_per_s": 3.6, "lifetime_ps": 6.5, "percent_of_heat": 2.3}], "heat_capacity_weighted_anharmonic_linewidth_percent_of_frequency": 4.6, "cubic_forces_at_classical_thermal_displacements_percent_of_harmonic": 21, "four_phonon_percent_of_heat_carrying_phonons_scattering": 12, "tunnelling_percent_of_conductivity": 25}, "ground_state": {"method": "r²SCAN+U", "program": "dft", "energy_above_hull_meV_per_atom": 0, "magnetic_order": "antiferromagnetic"}, "notes_on_the_results": {"notes": ["The conductivity would be 11% higher without four-phonon scattering, and 1% lower in the relaxation-time approximation.", "Our own correction for the longest sound waves, which phono3py's mesh samples poorly, gives 13% of the conductivity.", "The grains' walls are taken to scatter every phonon. The conductivity in grains includes 0.65 W/(m K) of tunnelling, which was calculated again with the walls' scattering added to the modes' widths. The values by axis within one grain include tunnelling.", "Tunnelling isn't calculated again for the mean values without four-phonon scattering and with one isotope of each element, but is held at 0.65 W/(m K).", "By the fitted force constants, the lowest optical mode at Γ is 102 cm⁻¹, moving the atoms mostly along c, with 96% of its kinetic energy on Sr; and the lowest mode of the waves that double the cell, at the zone-boundary point q = (0, 0, 1) ≡ (1, 0, 0), is 62 cm⁻¹, moving the atoms mostly along c, with 73% of its kinetic energy on Sr, 14% on V and 12% on O (11% on O2). A mode can be low because its atoms are heavy, so these shares needn't show which atom is held most loosely.", "At 600 K its phonons are strongly damped. Heat then also shifts their frequencies, which is left out, and can change the value by a third or more.", "A separate calculation of its harmonic spectrum, by frozen waves, found no imaginary mode at its own wavevectors."]}, "run_times": {"this_property": ["Drawing of randomly displaced supercells: 2 s on 4 vCPUs (Intel Xeon).", "r²SCAN+U single point, 82 runs (spin-polarised): from 17 s (54 atoms, 6 k-points) to 97 s (90 atoms, 2×2×2 k-mesh) on 16 vCPUs, summing to 66 min.", "PBEsol+U single point, 4 runs (18 atoms, spin-polarised): from 12 s (24 k-points, light settings) to 21 s (36 k-points) on 4 vCPUs (AMD EPYC), summing to 67 s.", "PBEsol+U single point (18 atoms, 200 k-points, spin-polarised): 29 s on 16 vCPUs (AMD EPYC).", "PBEsol+U search for the lowest filling of the orbitals, 2 runs (18 atoms, 9 k-points, spin-polarised, light settings): 9 to 32 s each on 4 vCPUs (AMD EPYC).", "PBEsol+U relaxation (18 atoms, 36 k-points, spin-polarised, 6 steps): 21 s on 16 vCPUs (AMD EPYC).", "PBEsol+U single point with band energies, 2 runs (18 atoms, 200 k-points, spin-polarised): 19 s (bands at 20 k-points) and 69 s (bands at 90 k-points) on 16 vCPUs (AMD EPYC).", "PBEsol+U DFPT permittivity and Born charges with their ground state (18 atoms, 120 k-points, further k-points of its own for the field's response, spin-polarised): 2.1 min on 16 vCPUs (AMD EPYC).", "phono3py and FourPhonon, phonon Boltzmann transport with three-phonon scattering and randomly sampled four-phonon processes, after a fit of force constants to given forces (18 atoms, 378 three-phonon q-points): 3.9 min on 16 vCPUs (AMD EPYC).", "Together these used 20 vCPU-hours."]}}